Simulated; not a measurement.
{"material": "Ru₂P on GaSb(110)", "family": "metallic compounds on III–V and II–VI semiconductors", "design": {"semiconductor": "GaSb", "face": "(110)", "contact": "Ru2P"}, "name": "Ru₂P on GaSb(110)", "semiconductor": "GaSb", "semiconductor_face": "(110)", "contact": "Ru2P", "contact_structure": "relaxed from COD 9009203", "contact_space_group": "Pnma", "spin": "none, so any magnetic order is left out", "terminating_element": null, "segregated_element": null, "method": "Periodic cells of alternating semiconductor and contact, each with two interfaces and its own orientation of the contact, which takes the strain. The learned potential PET-MAD chose each cell's endings and arrangement. Our DFT code then relaxed all but the semiconductor's middle in r²SCAN (PAW, 480 eV). A barrier joins r²SCAN's Fermi level to the bulk's HSE06 band edges through the electrostatic potential in that middle, with spin–orbit coupling in the valence edge. It and the interface energy are means of the cell's two interfaces. The interface energy is against the bulk semiconductor and the strained contact, whose strain energy is the learned potential's, at the chemical potentials given, which are in the middle of any range that is left free, and against the pure element for any added atoms. That with no reservoir has each cell at the potentials that favour it least, of those that the two crystals allow. A relaxation has settled once its forces are under 0.12 eV/Å and the next step promises under 0.03 eV, or once they are under 0.35 eV/Å and two steps have gained under 0.03 eV.", "check_against_measurements": {"summary": "This method failed its comparison with measurements on such contacts. Against 47 published barriers of cleanly laid contacts on III–V crystals, nearly all pure metals and two on an antimony-covered face, it was 0.30 eV off (root mean square), and 0.19 eV too low on average. The difference between two contacts on one crystal was 0.22 eV off, which is worse than the 0.17 eV of predicting none, though the difference between two semiconductors under one metal did beat that. These compounds, the ordered alloys and interface energies are unchecked. So these values are this method's, and aren't known to be a real contact's.", "properties": {}}, "notes": ["every interface is clean and at 0 K; the search lets the outer 3 to 4 Å of each crystal mix, which for a reactive metal can take up most or all of the contact, as that may be only 11 Å thick", "the search is short and can miss the lowest arrangement, and the barriers have no image lowering or band bending", "the k-mesh is shifted to leave out the zone's centre, so states at a band's very edge aren't sampled; a negative barrier means that the Fermi level lies in the band, and its size is rough", "VASP supplied the band edges' small steps from the k-mesh to the true extrema, and the spin–orbit shift"], "caution": "Some of these results are doubtful; see the notes after them.", "electron_barrier_eV": 0.31, "hole_barrier_eV": 0.22, "hse06_band_gap_eV": 0.54, "interface_energy_J_per_m2": 0.78, "interface_energy_with_no_reservoir_J_per_m2": 0.91, "values_are": "means over the cells", "cells_without_a_result": 0, "barrier_standard_error_eV": 0.12, "barrier_standard_error_is": "from these cells' scatter", "chemical_potentials_against_the_elements_eV": {"Ga": -0.23, "Sb": -0.23, "Ru": -0.33, "P": -0.66}, "cells": [{"contact_face": "(010)", "contact_strains_percent": [4.9, -6.9], "area_angstrom2": 79.8, "formula": "Ga43P32Ru63Sb42", "electron_barrier_eV": 0.07, "hole_barrier_eV": 0.47, "interface_energy_J_per_m2": 0.8, "k_mesh": [4, 2, 1], "largest_force_eV_per_angstrom": 0.098, "relaxation_settled": true, "thickest_mixed_layer_angstrom": 0.0, "contact_atoms": 95, "contact_atoms_over_3.6_angstrom_from_the_semiconductors": 69, "structure_from_the_learned_potential": {"lattice_angstrom": [[0.0, 6.132, 0.0], [-13.008, 0.0, 0.0], [3.074, -1.673, 45.924]], "species": ["Ru", "Ru", "P", "Ru", "Ru", "Ru", "Ru", "Ru", "P", "Ru", "P", "P", "Ru", "P", "P", "P", "P", "Ru", "Ru", "Ru", "Ru", "Ru", "Ru", "Sb", "Ga", "Ga", "Sb", "Sb", "Ga", "Ga", "Sb", "Sb", "Sb", "Ga", "Ga", "Sb", "Ga", "Sb", "Ga", "Sb", "Ga", "Ga", "Sb", "Ga", "Sb", "Ga", "Sb", "Sb", "Sb", "Sb", "Ga", "Ga", "Ga", "Sb", "Sb", "Sb", "Ga", "Ga", "Ga", "Sb", "Sb", "Sb", "Ga", "Ga", "Ga", "Sb", "Sb", "Sb", "Ga", "Ga", "Ga", "Sb", "Sb", "Sb", "Ga", "Ga", "Ga", "Sb", "Sb", "Sb", "Ga", "Ga", "Ga", "Ga", "Ga", "Sb", "Sb", "Sb", "Ga", "Sb", "Ga", "Sb", "Ga", "Ga", "Sb", "Ga", "Ga", "Sb", "Sb", "Sb", "Ga", "Sb", "Sb", "Sb", "Ga", "Ga", "Ga", "Ga", "Ru", "Ru", "Ru", "Ru", "Ru", "Ru", "Ru", "P", "Ru", "P", "P", "P", "Ru", "P", "P", "P", "Ru", "Ru", "Ru", "P", "Ru", "Ru", "Ru", "Ru", "P", "P", "Ru", "Ru", "Ru", "Ru", "Ru", "Ru", "P", "P", "Ru", "Ru", "Ru", "Ru", "Ru", "Ru", "P", "P", "Ru", "Ru", "Ru", "Ru", "P", "P", "P", "P", "Ru", "Ru", "Ru", "Ru", "Ru", "Ru", "P", "P", "Ru", "Ru", "Ru", "Ru", "Ru", "Ru", "P", "P", "Ru", "Ru", "Ru", "Ru", "P", "P"], "cartesian_positions_angstrom": [[-3.899, 2.673, -18.204], [-6.328, 5.719, -18.151], [-4.231, 0.368, -18.171], [-10.57, 2.501, -18.044], [-12.706, 5.565, -18.03], [-2.438, 5.111, -18.123], [-1.318, 1.76, -18.072], [-7.84, 2.074, -17.995], [-10.638, 0.186, -17.965], [-8.936, 4.778, -17.948], [-5.99, 3.435, -17.975], [-12.638, 3.261, -17.899], [-5.708, 1.557, -16.317], [-1.225, 0.045, -16.264], [-9.077, 3.042, -16.209], [-7.441, 0.207, -16.22], [-3.095, 3.354, -16.142], [-3.206, 1.024, -16.162], [-0.882, 3.944, -16.093], [-9.556, 0.835, -16.054], [-12.42, 1.397, -16.06], [-10.911, 4.353, -15.978], [-7.042, 4.097, -15.929], [-4.661, 5.289, -14.916], [-1.367, 2.087, -14.524], [-10.894, 2.305, -14.372], [-12.57, 5.379, -14.284], [-9.02, 5.118, -14.226], [-6.514, 2.407, -14.228], [-4.357, 6.002, -12.205], [-2.185, 1.478, -12.061], [-10.839, 1.696, -11.792], [-6.506, 1.445, -11.824], [-8.769, 0.076, -11.757], [-12.961, 0.109, -11.761], [-4.309, 4.606, -9.896], [-2.178, 3.028, -9.849], [-0.02, 4.585, -9.737], [-6.466, 3.094, -9.73], [-8.648, 4.603, -9.697], [-10.831, 3.156, -9.612], [-4.317, 6.096, -7.642], [-2.183, 1.547, -7.626], [-0.035, 6.139, -7.576], [-6.471, 1.532, -7.59], [-8.647, 0.029, -7.555], [-10.848, 1.508, -7.56], [0.0, 4.599, -5.42], [-8.672, 4.599, -5.42], [-4.336, 4.599, -5.42], [-10.84, 3.066, -5.42], [-6.504, 3.066, -5.42], [-2.168, 3.066, -5.42], [-10.84, 1.533, -3.252], [-6.504, 1.533, -3.252], [-2.168, 1.533, -3.252], [-8.672, 0.0, -3.252], [-4.336, 0.0, -3.252], [0.0, 0.0, -3.252], [-8.672, 4.599, -1.084], [-4.336, 4.599, -1.084], [0.0, 4.599, -1.084], [-6.504, 3.066, -1.084], [-2.168, 3.066, -1.084], [-10.84, 3.066, -1.084], [-6.504, 1.533, 1.084], [-2.168, 1.533, 1.084], [-10.84, 1.533, 1.084], [-4.336, 0.0, 1.084], [0.0, 0.0, 1.084], [-8.672, 0.0, 1.084], [-4.336, 4.599, 3.252], [0.0, 4.599, 3.252], [-8.672, 4.599, 3.252], [-2.168, 3.066, 3.252], [-10.84, 3.066, 3.252], [-6.504, 3.066, 3.252], [-2.168, 1.533, 5.42], [-10.84, 1.533, 5.42], [-6.504, 1.533, 5.42], [0.0, 0.0, 5.42], [-8.672, 0.0, 5.42], [-4.336, 0.0, 5.42], [-6.498, 3.085, 7.56], [-10.846, 3.079, 7.57], [-8.681, 4.585, 7.583], [-0.015, 4.603, 7.602], [-4.324, 4.61, 7.612], [-2.179, 3.047, 7.628], [-6.554, 1.452, 9.654], [-13.008, 0.112, 9.693], [-10.802, 1.533, 9.729], [-8.69, 6.063, 9.776], [-4.33, 0.023, 9.789], [-2.171, 1.582, 9.876], [-10.84, 3.168, 11.774], [-6.555, 2.945, 11.773], [-12.962, 4.727, 11.844], [-4.417, 4.458, 11.867], [-8.659, 4.634, 12.031], [-2.094, 3.108, 12.09], [-6.126, 1.593, 14.097], [-2.703, 6.03, 14.232], [-11.016, 2.305, 14.353], [-12.532, 5.44, 14.375], [-1.326, 2.804, 14.451], [-5.131, 4.603, 14.477], [-9.184, 5.664, 14.519], [-4.626, 0.424, 16.07], [-7.376, 0.614, 16.072], [-11.085, 0.239, 16.104], [-0.843, 0.918, 16.105], [-3.25, 4.07, 16.15], [-12.481, 3.434, 16.162], [-9.706, 3.824, 16.165], [-7.575, 4.49, 16.163], [-5.869, 3.071, 16.227], [-2.912, 1.837, 16.276], [-9.297, 1.614, 16.359], [-1.189, 4.824, 16.354], [-2.634, 6.118, 18.032], [-6.214, 1.398, 18.038], [-10.859, 4.484, 18.05], [-12.734, 1.501, 18.067], [-1.445, 2.962, 18.073], [-9.16, 5.96, 18.096], [-7.938, 2.901, 18.13], [-4.329, 4.606, 18.105], [-6.432, 5.231, 18.113], [-12.905, 5.332, 18.17], [-10.652, 2.178, 18.177], [-4.145, 2.272, 18.199], [-2.909, 1.698, 20.09], [-9.409, 1.663, 20.077], [-4.639, 0.222, 20.071], [-11.122, 0.185, 20.108], [-5.934, 3.254, 20.103], [-12.416, 3.292, 20.091], [-3.215, 4.024, 20.071], [-9.72, 3.975, 20.08], [-1.128, 4.77, 20.058], [-7.638, 4.723, 20.046], [-0.825, 0.954, 20.068], [-7.332, 0.898, 20.068], [-2.682, 6.02, 21.998], [-9.165, 5.996, 22.027], [-4.107, 2.214, 22.015], [-10.593, 2.204, 22.028], [-4.401, 4.53, 22.0], [-10.885, 4.517, 22.028], [-1.38, 2.962, 21.994], [-7.897, 2.897, 22.036], [-6.485, 5.255, 22.039], [-12.96, 5.29, 22.005], [-6.178, 1.427, 22.032], [-12.67, 1.473, 21.994], [-2.942, 1.687, 23.958], [-9.404, 1.678, 23.987], [-4.646, 0.193, 23.96], [-11.128, 0.212, 23.955], [-5.925, 3.259, 23.986], [-12.421, 3.267, 23.943], [-3.216, 4.0, 23.933], [-9.723, 3.98, 23.983], [-1.143, 4.769, 23.92], [-7.641, 4.739, 24.02], [-0.857, 0.961, 23.918], [-7.33, 0.914, 24.009], [-2.634, 5.996, 25.851], [-9.178, 5.933, 25.903], [-4.078, 2.205, 25.906], [-10.565, 2.157, 25.952], [-4.376, 4.529, 25.865], [-10.889, 4.46, 25.982], [-1.388, 3.027, 25.872], [-7.876, 2.927, 25.93], [-6.448, 5.262, 25.978], [-12.941, 5.315, 25.812], [-6.176, 1.446, 26.001], [-12.675, 1.523, 25.828]]}, "structure_relaxed_in_r2scan": {"lattice_angstrom": [[0.0, 6.132, 0.0], [-13.008, 0.0, 0.0], [3.127, -1.706, 45.899]], "species": ["Ru", "Ru", "P", "Ru", "Ru", "Ru", "Ru", "Ru", "P", "Ru", "P", "P", "Ru", "P", "P", "P", "P", "Ru", "Ru", "Ru", "Ru", "Ru", "Ru", "Sb", "Ga", "Ga", "Sb", "Sb", "Ga", "Ga", "Sb", "Sb", "Sb", "Ga", "Ga", "Sb", "Ga", "Sb", "Ga", "Sb", "Ga", "Ga", "Sb", "Ga", "Sb", "Ga", "Sb", "Sb", "Sb", "Sb", "Ga", "Ga", "Ga", "Sb", "Sb", "Sb", "Ga", "Ga", "Ga", "Sb", "Sb", "Sb", "Ga", "Ga", "Ga", "Sb", "Sb", "Sb", "Ga", "Ga", "Ga", "Sb", "Sb", "Sb", "Ga", "Ga", "Ga", "Sb", "Sb", "Sb", "Ga", "Ga", "Ga", "Ga", "Ga", "Sb", "Sb", "Sb", "Ga", "Sb", "Ga", "Sb", "Ga", "Ga", "Sb", "Ga", "Ga", "Sb", "Sb", "Sb", "Ga", "Sb", "Sb", "Sb", "Ga", "Ga", "Ga", "Ga", "Ru", "Ru", "Ru", "Ru", "Ru", "Ru", "Ru", "P", "Ru", "P", "P", "P", "Ru", "P", "P", "P", "Ru", "Ru", "Ru", "P", "Ru", "Ru", "Ru", "Ru", "P", "P", "Ru", "Ru", "Ru", "Ru", "Ru", "Ru", "P", "P", "Ru", "Ru", "Ru", "Ru", "Ru", "Ru", "P", "P", "Ru", "Ru", "Ru", "Ru", "P", "P", "P", "P", "Ru", "Ru", "Ru", "Ru", "Ru", "Ru", "P", "P", "Ru", "Ru", "Ru", "Ru", "Ru", "Ru", "P", "P", "Ru", "Ru", "Ru", "Ru", "P", "P"], "cartesian_positions_angstrom": [[-3.913, 2.77, -18.119], [-6.341, 5.814, -18.054], [-4.254, 0.441, -18.168], [-10.538, 2.53, -18.0], [-12.742, 5.548, -18.029], [-2.434, 5.183, -18.186], [-1.331, 1.754, -18.048], [-7.828, 2.009, -18.088], [-10.677, 0.212, -17.916], [-8.959, 4.825, -17.951], [-6.063, 3.513, -17.811], [-12.631, 3.233, -17.923], [-5.71, 1.823, -16.255], [-1.301, -0.0, -16.264], [-9.02, 3.163, -16.23], [-7.364, 0.4, -16.052], [-3.155, 3.28, -15.969], [-3.3, 0.967, -16.161], [-0.907, 3.886, -16.124], [-9.511, 0.93, -16.051], [-12.439, 1.32, -16.054], [-10.918, 4.489, -15.973], [-7.013, 4.329, -15.725], [-4.574, 5.206, -14.774], [-1.407, 2.041, -14.545], [-10.892, 2.372, -14.442], [-12.659, 5.326, -14.269], [-9.021, 5.23, -14.197], [-6.63, 2.572, -14.133], [-4.302, 5.958, -12.178], [-2.171, 1.49, -12.043], [-10.861, 1.734, -11.838], [-6.499, 1.391, -11.835], [-8.818, 0.087, -11.728], [-12.955, 0.106, -11.74], [-4.316, 4.593, -9.86], [-2.18, 3.029, -9.839], [-0.021, 4.583, -9.71], [-6.475, 3.061, -9.766], [-8.658, 4.583, -9.687], [-10.846, 3.136, -9.624], [-4.324, 6.097, -7.634], [-2.187, 1.547, -7.619], [-0.036, 6.144, -7.57], [-6.475, 1.537, -7.59], [-8.644, 0.022, -7.56], [-10.846, 1.503, -7.559], [0.0, 4.599, -5.42], [-8.672, 4.599, -5.42], [-4.336, 4.599, -5.42], [-10.84, 3.066, -5.42], [-6.504, 3.066, -5.42], [-2.168, 3.066, -5.42], [-10.84, 1.533, -3.252], [-6.504, 1.533, -3.252], [-2.168, 1.533, -3.252], [-8.672, 0.0, -3.252], [-4.336, 0.0, -3.252], [0.0, 0.0, -3.252], [-8.672, 4.599, -1.084], [-4.336, 4.599, -1.084], [0.0, 4.599, -1.084], [-6.504, 3.066, -1.084], [-2.168, 3.066, -1.084], [-10.84, 3.066, -1.084], [-6.504, 1.533, 1.084], [-2.168, 1.533, 1.084], [-10.84, 1.533, 1.084], [-4.336, 0.0, 1.084], [0.0, 0.0, 1.084], [-8.672, 0.0, 1.084], [-4.336, 4.599, 3.252], [0.0, 4.599, 3.252], [-8.672, 4.599, 3.252], [-2.168, 3.066, 3.252], [-10.84, 3.066, 3.252], [-6.504, 3.066, 3.252], [-2.168, 1.533, 5.42], [-10.84, 1.533, 5.42], [-6.504, 1.533, 5.42], [0.0, 0.0, 5.42], [-8.672, 0.0, 5.42], [-4.336, 0.0, 5.42], [-6.504, 3.08, 7.566], [-10.855, 3.078, 7.565], [-8.689, 4.577, 7.569], [-0.025, 4.6, 7.596], [-4.336, 4.618, 7.613], [-2.196, 3.051, 7.624], [-6.568, 1.439, 9.647], [-13.022, 0.104, 9.689], [-10.818, 1.528, 9.71], [-8.708, 6.051, 9.76], [-4.336, 0.014, 9.806], [-2.182, 1.588, 9.86], [-10.871, 3.17, 11.753], [-6.592, 2.973, 11.743], [-12.999, 4.739, 11.846], [-4.434, 4.46, 11.875], [-8.701, 4.646, 12.027], [-2.125, 3.07, 12.106], [-6.169, 1.647, 14.087], [-2.691, 6.03, 14.208], [-10.981, 2.292, 14.329], [-12.53, 5.442, 14.374], [-1.303, 2.76, 14.413], [-5.194, 4.664, 14.471], [-9.153, 5.631, 14.533], [-4.604, 0.43, 16.058], [-7.338, 0.567, 16.036], [-11.074, 0.229, 16.1], [-0.84, 0.9, 16.058], [-3.273, 4.09, 16.13], [-12.48, 3.422, 16.12], [-9.708, 3.794, 16.167], [-7.589, 4.459, 16.186], [-5.858, 3.069, 16.231], [-2.903, 1.864, 16.226], [-9.258, 1.584, 16.363], [-1.205, 4.798, 16.327], [-2.611, 6.117, 18.039], [-6.188, 1.389, 18.027], [-10.895, 4.466, 18.044], [-12.703, 1.505, 18.022], [-1.471, 2.899, 18.022], [-9.159, 5.914, 18.104], [-7.924, 2.879, 18.156], [-4.342, 4.629, 18.088], [-6.448, 5.228, 18.134], [-12.941, 5.372, 18.121], [-10.614, 2.162, 18.185], [-4.119, 2.316, 18.16], [-2.87, 1.76, 20.062], [-9.392, 1.631, 20.082], [-4.624, 0.33, 20.039], [-11.102, 0.147, 20.095], [-5.907, 3.223, 20.092], [-12.387, 3.431, 20.084], [-3.209, 4.065, 20.028], [-9.708, 3.951, 20.068], [-1.132, 4.854, 20.051], [-7.616, 4.694, 20.074], [-0.783, 1.012, 20.05], [-7.303, 0.872, 20.068], [-2.614, 5.987, 22.0], [-9.126, 5.938, 22.037], [-4.03, 2.273, 22.009], [-10.562, 2.197, 22.025], [-4.348, 4.558, 21.997], [-10.884, 4.507, 22.018], [-1.38, 3.046, 21.995], [-7.862, 2.852, 22.051], [-6.437, 5.255, 22.031], [-12.946, 5.39, 21.999], [-6.11, 1.425, 22.03], [-12.674, 1.571, 21.986], [-2.893, 1.764, 23.974], [-9.394, 1.619, 23.972], [-4.647, 0.351, 23.998], [-11.111, 0.149, 23.952], [-5.88, 3.2, 23.998], [-12.374, 3.428, 23.94], [-3.233, 4.048, 23.98], [-9.687, 3.934, 23.97], [-1.154, 4.846, 23.918], [-7.599, 4.677, 23.975], [-0.805, 1.019, 23.921], [-7.309, 0.861, 24.004], [-2.615, 6.033, 25.91], [-9.167, 5.912, 25.921], [-4.007, 2.276, 25.958], [-10.546, 2.122, 25.933], [-4.358, 4.583, 25.946], [-10.88, 4.444, 25.947], [-1.388, 3.094, 25.882], [-7.832, 2.836, 25.947], [-6.476, 5.203, 25.949], [-12.94, 5.394, 25.824], [-6.098, 1.396, 25.981], [-12.688, 1.603, 25.856]]}}, {"contact_face": "(100)", "contact_strains_percent": [4.3, -5.5], "area_angstrom2": 106.4, "formula": "Ga51P40Ru70Sb51", "electron_barrier_eV": 0.46, "hole_barrier_eV": 0.07, "interface_energy_J_per_m2": 0.68, "k_mesh": [4, 2, 1], "largest_force_eV_per_angstrom": 0.074, "relaxation_settled": true, "thickest_mixed_layer_angstrom": 0.2, "contact_atoms": 110, "contact_atoms_over_3.6_angstrom_from_the_semiconductors": 74, "structure_from_the_learned_potential": {"lattice_angstrom": [[4.336, 6.132, 0.0], [-13.008, 6.132, 0.0], [8.041, 0.01, 41.342]], "species": ["Ru", "Ru", "Ru", "Ru", "Ru", "Ru", "Ru", "Ru", "Ru", "Ru", "Ru", "P", "Ru", "Ru", "Ru", "Ru", "Ru", "P", "P", "P", "P", "P", "P", "P", "Ru", "Ru", "Ru", "Ga", "Sb", "Ga", "Ga", "Sb", "Sb", "Ga", "Sb", "Ga", "Sb", "Sb", "Ga", "Ga", "Sb", "Sb", "Sb", "Ga", "Ga", "Sb", "Ga", "Sb", "Ga", "Sb", "Sb", "Sb", "Sb", "Ga", "Ga", "Ga", "Ga", "Sb", "Sb", "Sb", "Sb", "Ga", "Ga", "Ga", "Ga", "Sb", "Sb", "Sb", "Sb", "Ga", "Ga", "Ga", "Ga", "Sb", "Sb", "Sb", "Sb", "Ga", "Ga", "Ga", "Ga", "Sb", "Sb", "Sb", "Sb", "Ga", "Ga", "Ga", "Ga", "Sb", "Sb", "Sb", "Sb", "Ga", "Ga", "Ga", "Ga", "Sb", "Ga", "Ga", "Sb", "Ga", "Ga", "Sb", "Sb", "Sb", "Ga", "Ga", "Ga", "Sb", "Sb", "Sb", "Ga", "Sb", "Ga", "Ga", "Sb", "Ga", "Ga", "Sb", "Sb", "Sb", "Sb", "Ga", "Sb", "Sb", "Ga", "Ga", "Ru", "Ga", "Ru", "Ru", "P", "P", "P", "P", "P", "P", "P", "Ru", "Ru", "P", "Ru", "Ru", "Ru", "Ru", "Ru", "Ru", "Ru", "Ru", "Ru", "Ru", "Ru", "Ru", "Ru", "Ru", "P", "P", "P", "P", "P", "P", "P", "P", "Ru", "Ru", "Ru", "Ru", "Ru", "Ru", "Ru", "Ru", "Ru", "Ru", "Ru", "Ru", "Ru", "Ru", "Ru", "Ru", "P", "P", "P", "P", "P", "P", "P", "P", "Ru", "Ru", "Ru", "Ru", "Ru", "Ru", "Ru", "Ru", "Ru", "Ru", "Ru", "Ru", "Ru", "Ru", "Ru", "Ru", "P", "P", "P", "P", "P", "P", "P", "P"], "cartesian_positions_angstrom": [[0.038, 7.661, -15.791], [-2.067, 4.639, -15.786], [-7.585, 9.096, -15.68], [-9.766, 6.034, -15.568], [0.221, 2.999, -14.969], [-7.507, 4.237, -14.959], [-5.272, 7.112, -14.828], [2.266, 5.495, -14.84], [-4.637, 4.229, -14.664], [-2.455, 7.151, -14.602], [-10.091, 8.734, -14.363], [-0.643, 1.036, -14.222], [-7.874, 11.529, -14.193], [-2.451, 2.519, -14.014], [-0.358, 5.713, -13.778], [-5.671, 9.754, -13.775], [-7.858, 6.899, -13.705], [-0.262, 8.021, -13.556], [-8.019, 9.356, -13.455], [-2.445, 4.773, -13.512], [-10.254, 6.574, -13.398], [-6.143, 5.353, -13.32], [-3.902, 8.393, -13.349], [1.37, 3.96, -13.214], [-6.296, 3.12, -12.646], [0.991, 1.691, -12.579], [-4.089, 6.161, -12.526], [-8.559, 4.954, -12.235], [-6.206, 7.898, -11.795], [-8.313, 11.749, -11.707], [0.971, 5.759, -11.574], [-1.664, 1.758, -11.589], [-1.703, 6.854, -11.372], [-11.172, 8.553, -10.241], [-4.302, 4.84, -10.053], [-6.472, 3.284, -10.028], [-8.71, 4.658, -9.621], [-8.916, 10.322, -9.65], [-2.153, 3.36, -9.57], [-6.513, 9.254, -9.488], [0.24, 4.461, -9.393], [-2.119, 7.794, -7.728], [-10.906, 7.618, -7.672], [-4.234, 6.141, -7.671], [-8.72, 12.175, -7.647], [-2.144, 1.587, -7.581], [-8.708, 6.207, -7.498], [-6.46, 7.588, -7.492], [0.026, 6.242, -7.491], [-8.672, 4.599, -5.42], [-4.336, 4.599, -5.42], [-8.672, 10.731, -5.42], [0.0, 4.599, -5.42], [-6.504, 9.198, -5.42], [-6.504, 3.066, -5.42], [-10.84, 9.198, -5.42], [-2.168, 3.066, -5.42], [-6.504, 7.665, -3.252], [-2.168, 7.665, -3.252], [-10.84, 7.665, -3.252], [-2.168, 1.533, -3.252], [-8.672, 6.132, -3.252], [-4.336, 6.132, -3.252], [0.0, 0.0, -3.252], [0.0, 6.132, -3.252], [-8.672, 4.599, -1.084], [-4.336, 4.599, -1.084], [-8.672, 10.731, -1.084], [0.0, 4.599, -1.084], [-6.504, 9.198, -1.084], [-6.504, 3.066, -1.084], [-10.84, 9.198, -1.084], [-2.168, 3.066, -1.084], [-6.504, 7.665, 1.084], [-2.168, 7.665, 1.084], [-10.84, 7.665, 1.084], [-2.168, 1.533, 1.084], [-8.672, 6.132, 1.084], [-4.336, 6.132, 1.084], [-13.008, 6.132, 1.084], [0.0, 6.132, 1.084], [-8.672, 4.599, 3.252], [-4.336, 4.599, 3.252], [-8.672, 10.731, 3.252], [0.0, 4.599, 3.252], [-6.504, 9.198, 3.252], [-6.504, 3.066, 3.252], [2.168, 3.066, 3.252], [-2.168, 3.066, 3.252], [-6.504, 7.665, 5.42], [-2.168, 7.665, 5.42], [-10.84, 7.665, 5.42], [-2.168, 1.533, 5.42], [-8.672, 6.132, 5.42], [-4.336, 6.132, 5.42], [-13.008, 6.132, 5.42], [0.0, 6.132, 5.42], [-0.019, 4.571, 7.546], [-2.192, 3.075, 7.543], [-6.496, 9.198, 7.594], [-8.658, 10.73, 7.603], [-2.185, 9.218, 7.592], [-10.823, 9.186, 7.599], [-4.347, 4.625, 7.613], [-8.674, 4.627, 7.67], [-2.183, 1.408, 9.582], [-0.073, 6.163, 9.652], [-4.349, 6.215, 9.767], [-8.619, 12.236, 9.805], [-10.792, 7.65, 9.779], [-6.529, 7.699, 9.797], [-2.197, 7.748, 9.808], [-8.659, 6.084, 9.96], [-0.065, 4.396, 11.596], [-2.347, 3.003, 11.594], [-10.757, 9.263, 11.88], [-4.369, 4.642, 11.903], [-6.536, 3.158, 12.016], [-6.459, 9.202, 12.002], [-8.618, 10.798, 12.053], [-8.699, 4.711, 12.397], [-2.16, 1.76, 13.895], [-6.655, 7.305, 14.031], [-0.473, 5.159, 14.017], [-1.971, 7.651, 14.122], [-10.754, 7.84, 14.113], [0.018, 0.226, 14.154], [-3.388, 5.212, 14.332], [-8.769, 6.02, 14.948], [-5.389, 9.523, 15.113], [0.339, 6.822, 15.652], [-1.721, 3.783, 15.691], [-4.917, 6.645, 15.866], [-7.525, 4.407, 16.089], [2.072, 5.361, 16.243], [-3.731, 2.901, 16.299], [-0.072, 2.306, 16.305], [-7.074, 10.694, 16.36], [-9.131, 7.73, 16.406], [-3.304, 8.209, 16.372], [-10.945, 9.195, 16.585], [-1.665, 6.089, 16.732], [4.196, 6.156, 16.689], [-5.323, 4.494, 16.675], [-7.619, 6.384, 17.526], [-2.25, 1.749, 17.692], [-10.395, 6.209, 17.544], [-0.027, 4.756, 17.729], [-5.463, 9.538, 17.751], [-8.29, 9.361, 17.735], [-0.822, 7.916, 17.875], [-2.846, 4.58, 17.969], [-4.891, 6.783, 18.226], [-7.19, 3.74, 18.512], [2.501, 5.174, 18.553], [0.407, 2.075, 18.557], [-2.932, 7.591, 19.019], [-8.432, 12.103, 19.092], [-5.109, 4.492, 19.051], [-10.557, 9.044, 19.044], [0.771, 6.616, 19.272], [-8.955, 5.182, 19.098], [-1.343, 3.424, 19.324], [-6.746, 8.149, 19.093], [-1.457, 5.982, 19.832], [-6.872, 10.653, 19.76], [-3.68, 2.9, 19.961], [-9.035, 7.524, 19.767], [0.812, 4.173, 20.36], [-4.506, 8.671, 20.368], [-1.368, 1.143, 20.357], [-6.725, 5.936, 20.125], [-1.798, 8.621, 20.894], [-11.548, 7.093, 20.914], [-4.027, 5.811, 20.658], [-9.395, 10.164, 20.885], [0.469, 6.772, 21.551], [-9.168, 5.281, 21.387], [-1.704, 3.749, 21.559], [-7.081, 8.441, 21.398], [-1.813, 6.145, 22.104], [-7.177, 10.863, 22.011], [-4.002, 3.102, 22.2], [-9.352, 7.778, 22.014], [2.043, 5.291, 22.138], [-7.668, 3.779, 22.084], [-0.152, 2.248, 22.172], [-5.592, 6.947, 22.142], [-3.519, 7.635, 22.731], [-8.928, 12.265, 22.73], [-5.666, 4.751, 22.62], [-11.111, 9.179, 22.744], [-0.363, 4.994, 23.611], [-5.699, 9.711, 23.478], [-2.535, 1.924, 23.586], [-7.836, 6.648, 23.466], [-0.939, 7.819, 23.658], [-10.579, 6.36, 23.484], [-3.116, 4.81, 23.65], [-8.479, 9.498, 23.498], [2.161, 5.295, 24.461], [-7.425, 3.71, 24.38], [-0.025, 2.227, 24.527], [-5.247, 6.791, 24.699], [-3.161, 7.657, 25.053], [-8.728, 12.192, 25.017], [-5.397, 4.522, 25.011], [-10.929, 9.134, 25.05], [0.499, 6.695, 25.255], [-9.109, 5.31, 25.092], [-1.676, 3.7, 25.21], [-7.027, 8.394, 24.959]]}, "structure_relaxed_in_r2scan": {"lattice_angstrom": [[4.336, 6.132, 0.0], [-13.008, 6.132, 0.0], [8.146, -0.004, 41.35]], "species": ["Ru", "Ru", "Ru", "Ru", "Ru", "Ru", "Ru", "Ru", "Ru", "Ru", "Ru", "P", "Ru", "Ru", "Ru", "Ru", "Ru", "P", "P", "P", "P", "P", "P", "P", "Ru", "Ru", "Ru", "Ga", "Sb", "Ga", "Ga", "Sb", "Sb", "Ga", "Sb", "Ga", "Sb", "Sb", "Ga", "Ga", "Sb", "Sb", "Sb", "Ga", "Ga", "Sb", "Ga", "Sb", "Ga", "Sb", "Sb", "Sb", "Sb", "Ga", "Ga", "Ga", "Ga", "Sb", "Sb", "Sb", "Sb", "Ga", "Ga", "Ga", "Ga", "Sb", "Sb", "Sb", "Sb", "Ga", "Ga", "Ga", "Ga", "Sb", "Sb", "Sb", "Sb", "Ga", "Ga", "Ga", "Ga", "Sb", "Sb", "Sb", "Sb", "Ga", "Ga", "Ga", "Ga", "Sb", "Sb", "Sb", "Sb", "Ga", "Ga", "Ga", "Ga", "Sb", "Ga", "Ga", "Sb", "Ga", "Ga", "Sb", "Sb", "Sb", "Ga", "Ga", "Ga", "Sb", "Sb", "Sb", "Ga", "Sb", "Ga", "Ga", "Sb", "Ga", "Ga", "Sb", "Sb", "Sb", "Sb", "Ga", "Sb", "Sb", "Ga", "Ga", "Ru", "Ga", "Ru", "Ru", "P", "P", "P", "P", "P", "P", "P", "Ru", "Ru", "P", "Ru", "Ru", "Ru", "Ru", "Ru", "Ru", "Ru", "Ru", "Ru", "Ru", "Ru", "Ru", "Ru", "Ru", "P", "P", "P", "P", "P", "P", "P", "P", "Ru", "Ru", "Ru", "Ru", "Ru", "Ru", "Ru", "Ru", "Ru", "Ru", "Ru", "Ru", "Ru", "Ru", "Ru", "Ru", "P", "P", "P", "P", "P", "P", "P", "P", "Ru", "Ru", "Ru", "Ru", "Ru", "Ru", "Ru", "Ru", "Ru", "Ru", "Ru", "Ru", "Ru", "Ru", "Ru", "Ru", "P", "P", "P", "P", "P", "P", "P", "P"], "cartesian_positions_angstrom": [[-0.005, 7.702, -15.826], [-2.147, 4.661, -15.796], [-7.665, 9.086, -15.672], [-9.872, 6.041, -15.596], [0.112, 2.909, -15.001], [-7.519, 4.062, -14.78], [-5.301, 7.076, -14.778], [2.267, 5.373, -14.824], [-4.674, 4.223, -14.612], [-2.503, 7.294, -14.654], [-10.162, 8.685, -14.409], [-0.73, 0.961, -14.242], [-7.934, 11.473, -14.083], [-2.492, 2.549, -14.029], [-0.388, 5.682, -13.879], [-5.748, 9.74, -13.743], [-7.962, 6.906, -13.691], [-0.293, 7.977, -13.554], [-8.1, 9.288, -13.425], [-2.47, 4.781, -13.5], [-10.34, 6.55, -13.378], [-6.179, 5.324, -13.273], [-3.98, 8.37, -13.261], [1.262, 3.924, -13.254], [-6.332, 3.051, -12.594], [0.934, 1.707, -12.57], [-4.1, 6.153, -12.506], [-8.71, 5.006, -12.178], [-6.316, 7.892, -11.766], [-8.384, 11.793, -11.63], [0.902, 5.803, -11.634], [-1.727, 1.778, -11.598], [-1.74, 6.85, -11.284], [-11.237, 8.509, -10.23], [-4.31, 4.875, -10.01], [-6.446, 3.266, -9.992], [-8.712, 4.599, -9.589], [-8.973, 10.331, -9.615], [-2.177, 3.37, -9.561], [-6.57, 9.268, -9.46], [0.222, 4.464, -9.451], [-2.102, 7.784, -7.716], [-10.917, 7.599, -7.662], [-4.226, 6.15, -7.646], [-8.736, 12.18, -7.623], [-2.151, 1.59, -7.582], [-8.714, 6.203, -7.502], [-6.465, 7.584, -7.483], [0.03, 6.213, -7.502], [-8.672, 4.599, -5.42], [-4.336, 4.599, -5.42], [-8.672, 10.731, -5.42], [0.0, 4.599, -5.42], [-6.504, 9.198, -5.42], [-6.504, 3.066, -5.42], [-10.84, 9.198, -5.42], [-2.168, 3.066, -5.42], [-6.504, 7.665, -3.252], [-2.168, 7.665, -3.252], [-10.84, 7.665, -3.252], [-2.168, 1.533, -3.252], [-8.672, 6.132, -3.252], [-4.336, 6.132, -3.252], [0.0, 0.0, -3.252], [0.0, 6.132, -3.252], [-8.672, 4.599, -1.084], [-4.336, 4.599, -1.084], [-8.672, 10.731, -1.084], [0.0, 4.599, -1.084], [-6.504, 9.198, -1.084], [-6.504, 3.066, -1.084], [-10.84, 9.198, -1.084], [-2.168, 3.066, -1.084], [-6.504, 7.665, 1.084], [-2.168, 7.665, 1.084], [-10.84, 7.665, 1.084], [-2.168, 1.533, 1.084], [-8.672, 6.132, 1.084], [-4.336, 6.132, 1.084], [-13.008, 6.132, 1.084], [0.0, 6.132, 1.084], [-8.672, 4.599, 3.252], [-4.336, 4.599, 3.252], [-8.672, 10.731, 3.252], [0.0, 4.599, 3.252], [-6.504, 9.198, 3.252], [-6.504, 3.066, 3.252], [2.168, 3.066, 3.252], [-2.168, 3.066, 3.252], [-6.504, 7.665, 5.42], [-2.168, 7.665, 5.42], [-10.84, 7.665, 5.42], [-2.168, 1.533, 5.42], [-8.672, 6.132, 5.42], [-4.336, 6.132, 5.42], [-13.008, 6.132, 5.42], [0.0, 6.132, 5.42], [-0.015, 4.584, 7.55], [-2.18, 3.071, 7.541], [-6.502, 9.204, 7.578], [-8.655, 10.739, 7.602], [-2.175, 9.227, 7.585], [-10.822, 9.194, 7.593], [-4.33, 4.63, 7.612], [-8.673, 4.627, 7.666], [-2.159, 1.418, 9.589], [-0.057, 6.176, 9.652], [-4.325, 6.238, 9.746], [-8.597, 12.229, 9.812], [-10.776, 7.656, 9.762], [-6.528, 7.684, 9.758], [-2.176, 7.778, 9.804], [-8.661, 6.068, 9.951], [-0.042, 4.421, 11.599], [-2.336, 3.042, 11.581], [-10.742, 9.249, 11.868], [-4.368, 4.695, 11.891], [-6.548, 3.216, 11.996], [-6.436, 9.194, 11.928], [-8.605, 10.789, 12.068], [-8.724, 4.73, 12.38], [-2.177, 1.835, 13.894], [-6.694, 7.379, 14.062], [-0.408, 5.186, 14.019], [-1.888, 7.673, 14.051], [-10.786, 7.845, 14.105], [-0.039, 0.237, 14.162], [-3.289, 5.301, 14.265], [-8.791, 6.04, 14.925], [-5.313, 9.503, 15.174], [0.332, 6.907, 15.64], [-1.709, 3.845, 15.697], [-4.895, 6.594, 15.793], [-7.491, 4.489, 16.088], [2.048, 5.394, 16.252], [-3.684, 2.947, 16.325], [-0.082, 2.316, 16.32], [-7.107, 10.712, 16.438], [-9.215, 7.727, 16.381], [-3.266, 8.228, 16.318], [-10.952, 9.251, 16.585], [-1.726, 6.127, 16.663], [4.214, 6.171, 16.68], [-5.317, 4.432, 16.738], [-7.74, 6.388, 17.585], [-2.208, 1.823, 17.718], [-10.478, 6.246, 17.643], [-0.022, 4.963, 17.74], [-5.523, 9.509, 17.771], [-8.344, 9.326, 17.744], [-0.81, 7.869, 17.892], [-2.839, 4.612, 18.014], [-4.904, 6.794, 18.14], [-7.219, 3.699, 18.49], [2.566, 5.19, 18.571], [0.433, 2.114, 18.578], [-2.952, 7.572, 19.042], [-8.381, 12.169, 19.112], [-5.135, 4.453, 19.076], [-10.54, 9.101, 19.063], [0.821, 6.62, 19.279], [-8.992, 5.124, 19.098], [-1.311, 3.47, 19.315], [-6.78, 8.108, 19.072], [-1.463, 6.008, 19.9], [-6.927, 10.632, 19.799], [-3.667, 2.882, 19.959], [-9.088, 7.534, 19.817], [0.805, 4.259, 20.388], [-4.535, 8.661, 20.377], [-1.349, 1.2, 20.382], [-6.737, 5.917, 20.108], [-1.815, 8.652, 20.858], [-11.589, 7.066, 20.962], [-4.029, 5.848, 20.569], [-9.44, 10.125, 20.928], [0.478, 6.811, 21.55], [-9.185, 5.311, 21.367], [-1.702, 3.78, 21.562], [-7.072, 8.425, 21.369], [-1.811, 6.134, 22.143], [-7.196, 10.902, 22.034], [-4.009, 3.117, 22.186], [-9.374, 7.808, 22.051], [1.993, 5.291, 22.209], [-7.693, 3.785, 22.068], [-0.188, 2.243, 22.204], [-5.598, 6.924, 22.111], [-3.503, 7.625, 22.693], [-8.989, 12.262, 22.806], [-5.664, 4.749, 22.62], [-11.15, 9.197, 22.813], [-0.358, 5.017, 23.608], [-5.678, 9.75, 23.452], [-2.514, 1.977, 23.561], [-7.815, 6.668, 23.456], [-0.944, 7.814, 23.654], [-10.575, 6.378, 23.478], [-3.118, 4.776, 23.669], [-8.444, 9.482, 23.472], [2.109, 5.283, 24.566], [-7.446, 3.68, 24.36], [-0.041, 2.21, 24.556], [-5.247, 6.736, 24.625], [-3.161, 7.635, 25.016], [-8.725, 12.162, 25.066], [-5.382, 4.468, 24.998], [-10.888, 9.116, 25.091], [0.471, 6.719, 25.26], [-9.068, 5.34, 25.084], [-1.662, 3.68, 25.23], [-6.979, 8.408, 24.948]]}}, {"contact_face": "(101)", "contact_strains_percent": [5.9, -4.8], "area_angstrom2": 106.4, "formula": "Ga49P42Ru82Sb48", "electron_barrier_eV": 0.41, "hole_barrier_eV": 0.13, "interface_energy_J_per_m2": 0.87, "rough_electron_barriers_at_the_semiconductors_upper_and_lower_faces_from_the_field_in_its_middle_eV": [0.35, 0.47], "k_mesh": [4, 2, 1], "largest_force_eV_per_angstrom": 0.075, "relaxation_settled": true, "thickest_mixed_layer_angstrom": 1.2, "contact_atoms": 124, "contact_atoms_over_3.6_angstrom_from_the_semiconductors": 83, "structure_from_the_learned_potential": {"lattice_angstrom": [[8.672, 0.0, 0.0], [0.0, 12.264, 0.0], [3.561, 5.077, 41.7]], "species": ["P", "P", "P", "Ru", "Ru", "Ru", "Ru", "Ru", "Ru", "Ru", "Ru", "Ru", "P", "P", "P", "Ru", "Ru", "Ru", "Ru", "Ru", "Ru", "P", "P", "Ru", "P", "Ru", "P", "Ru", "Ru", "Ru", "Ru", "P", "P", "Ru", "Ga", "Ga", "Sb", "Ru", "Ga", "Sb", "Ga", "Ga", "Sb", "Sb", "Sb", "Ga", "Sb", "Ga", "Sb", "Ga", "Ga", "Sb", "Ga", "Sb", "Ga", "Sb", "Ga", "Sb", "Ga", "Sb", "Sb", "Sb", "Sb", "Sb", "Ga", "Ga", "Ga", "Ga", "Sb", "Sb", "Sb", "Sb", "Ga", "Ga", "Ga", "Ga", "Sb", "Sb", "Sb", "Sb", "Ga", "Ga", "Ga", "Ga", "Sb", "Sb", "Sb", "Sb", "Ga", "Ga", "Ga", "Ga", "Sb", "Sb", "Sb", "Sb", "Ga", "Ga", "Ga", "Ga", "Sb", "Sb", "Sb", "Sb", "Ga", "Ga", "Ga", "Ga", "Sb", "Ga", "Sb", "Sb", "Ga", "Ga", "Ga", "Sb", "Ga", "Sb", "Ga", "Ga", "Sb", "Sb", "Ga", "Sb", "Sb", "Sb", "Sb", "Ga", "Ga", "Ru", "Sb", "Ru", "Ga", "Ga", "P", "P", "Ru", "P", "Ru", "Ru", "Ru", "Ru", "Ru", "Ru", "P", "Ru", "P", "Ru", "P", "P", "Ru", "P", "P", "Ru", "Ru", "Ru", "Ru", "Ru", "Ru", "Ru", "Ru", "P", "P", "P", "Ru", "Ru", "Ru", "Ru", "Ru", "Ru", "P", "P", "P", "Ru", "Ru", "Ru", "Ru", "Ru", "Ru", "P", "P", "P", "Ru", "Ru", "Ru", "Ru", "Ru", "Ru", "P", "P", "P", "Ru", "Ru", "Ru", "Ru", "Ru", "Ru", "P", "P", "P", "Ru", "Ru", "Ru", "Ru", "Ru", "Ru", "P", "P", "P", "Ru", "Ru", "Ru", "Ru", "Ru", "Ru", "P", "P", "P", "Ru", "Ru", "Ru"], "cartesian_positions_angstrom": [[6.023, 8.916, -17.326], [5.671, 0.768, -17.064], [5.682, 4.685, -16.925], [7.956, 4.735, -16.959], [3.854, 6.72, -17.008], [7.923, 0.736, -16.894], [3.6, 10.902, -16.989], [3.86, 2.821, -16.916], [8.146, 8.597, -16.69], [1.321, 6.653, -16.266], [1.095, 2.625, -16.34], [0.955, 10.847, -16.29], [2.458, 8.843, -15.958], [2.44, 0.556, -15.965], [2.335, 4.603, -15.839], [6.573, 10.881, -15.979], [6.386, 6.739, -15.768], [6.358, 2.645, -15.586], [4.677, 8.889, -15.525], [4.544, 0.594, -15.131], [4.473, 4.743, -14.986], [8.378, 6.937, -14.674], [8.348, 2.486, -14.52], [0.979, 8.823, -14.299], [4.708, 7.009, -14.326], [0.403, 4.68, -14.312], [8.4, 10.756, -14.321], [0.922, 0.593, -14.282], [2.725, 2.717, -14.23], [6.926, 8.936, -14.125], [3.103, 10.636, -13.98], [5.332, 10.736, -14.013], [4.911, 2.578, -13.851], [6.943, 0.284, -13.865], [6.546, 4.912, -13.612], [2.5, 4.886, -12.97], [2.688, 8.355, -12.36], [4.41, 6.227, -12.331], [8.511, 5.672, -12.032], [2.104, 1.561, -11.973], [8.484, 12.23, -11.969], [3.817, 11.799, -11.904], [6.655, 7.681, -11.828], [5.872, 1.427, -11.743], [4.316, 4.804, -9.996], [2.215, 9.157, -9.823], [0.061, 10.756, -9.78], [2.235, 3.129, -9.726], [8.658, 4.512, -9.681], [6.602, 9.186, -9.673], [6.377, 3.15, -9.706], [4.39, 10.643, -9.615], [4.304, 6.092, -7.648], [2.147, 7.659, -7.626], [0.02, 12.294, -7.601], [2.202, 1.546, -7.599], [8.658, 6.137, -7.578], [6.501, 1.55, -7.586], [4.355, 12.277, -7.557], [6.487, 7.634, -7.549], [0.0, 10.731, -5.42], [0.0, 4.599, -5.42], [4.336, 10.731, -5.42], [4.336, 4.599, -5.42], [2.168, 3.066, -5.42], [2.168, 9.198, -5.42], [6.504, 3.066, -5.42], [6.504, 9.198, -5.42], [2.168, 1.533, -3.252], [2.168, 7.665, -3.252], [6.504, 1.533, -3.252], [6.504, 7.665, -3.252], [4.336, 6.132, -3.252], [4.336, 0.0, -3.252], [0.0, 6.132, -3.252], [0.0, 0.0, -3.252], [4.336, 4.599, -1.084], [4.336, 10.731, -1.084], [0.0, 4.599, -1.084], [0.0, 10.731, -1.084], [6.504, 9.198, -1.084], [6.504, 3.066, -1.084], [2.168, 9.198, -1.084], [2.168, 3.066, -1.084], [6.504, 7.665, 1.084], [6.504, 1.533, 1.084], [2.168, 7.665, 1.084], [2.168, 1.533, 1.084], [0.0, 0.0, 1.084], [0.0, 6.132, 1.084], [4.336, 0.0, 1.084], [4.336, 6.132, 1.084], [0.0, 10.731, 3.252], [0.0, 4.599, 3.252], [4.336, 10.731, 3.252], [4.336, 4.599, 3.252], [2.168, 3.066, 3.252], [2.168, 9.198, 3.252], [6.504, 3.066, 3.252], [6.504, 9.198, 3.252], [2.168, 1.533, 5.42], [2.168, 7.665, 5.42], [6.504, 1.533, 5.42], [6.504, 7.665, 5.42], [4.336, 6.132, 5.42], [4.336, 0.0, 5.42], [0.0, 6.132, 5.42], [0.0, 0.0, 5.42], [4.335, 4.497, 7.491], [6.479, 9.304, 7.544], [0.038, 4.505, 7.552], [0.01, 10.756, 7.591], [6.514, 3.021, 7.611], [2.191, 9.227, 7.616], [2.178, 2.964, 7.646], [4.304, 10.837, 7.662], [4.378, 6.174, 9.472], [6.622, 7.556, 9.538], [8.55, 0.161, 9.632], [0.116, 6.059, 9.65], [2.218, 7.676, 9.838], [6.381, 1.638, 9.889], [4.178, 0.042, 9.958], [2.029, 1.72, 10.034], [4.397, 10.069, 11.62], [3.481, 5.068, 11.715], [8.243, 10.965, 11.898], [7.233, 8.202, 11.981], [7.799, 2.418, 12.102], [1.442, 3.404, 12.133], [8.482, 5.514, 12.304], [3.229, 7.753, 12.414], [1.403, 9.406, 12.897], [1.326, 1.296, 13.282], [5.207, 3.632, 13.537], [5.195, 7.74, 13.541], [6.365, 9.85, 13.626], [5.166, 11.902, 13.692], [6.31, 5.702, 13.809], [6.304, 1.63, 13.88], [8.426, 7.625, 14.126], [3.616, 10.144, 14.167], [8.373, 11.927, 14.353], [3.573, 2.024, 14.334], [1.988, 3.828, 14.384], [8.342, 3.665, 14.408], [2.006, 7.429, 14.335], [3.54, 5.674, 14.363], [1.924, 11.649, 14.623], [7.641, 9.758, 15.601], [1.22, 9.675, 15.568], [7.669, 5.723, 15.609], [7.706, 1.632, 15.636], [5.991, 7.867, 15.646], [5.852, 3.687, 15.778], [6.009, 11.746, 15.786], [1.24, 5.724, 15.847], [1.265, 1.65, 15.902], [3.265, 7.832, 16.214], [3.33, 11.99, 16.299], [3.159, 3.773, 16.376], [4.523, 9.844, 16.444], [4.464, 1.752, 16.454], [4.486, 5.767, 16.482], [8.389, 11.838, 17.113], [8.303, 3.674, 17.111], [8.337, 7.762, 17.059], [6.467, 1.613, 17.522], [6.474, 5.757, 17.514], [6.514, 9.794, 17.592], [1.775, 11.923, 17.976], [1.657, 3.722, 18.042], [1.732, 7.833, 17.896], [3.036, 1.695, 18.278], [3.0, 5.793, 18.236], [3.001, 9.861, 18.188], [4.896, 11.864, 18.803], [4.856, 3.719, 18.752], [4.889, 7.796, 18.803], [7.135, 11.864, 18.969], [7.07, 3.693, 18.96], [7.15, 7.784, 18.964], [0.416, 1.641, 18.936], [0.392, 5.735, 18.94], [0.397, 9.794, 18.955], [2.332, 11.905, 20.161], [2.266, 3.701, 20.204], [2.278, 7.837, 20.083], [4.17, 1.602, 20.233], [4.197, 5.766, 20.15], [4.195, 9.825, 20.111], [6.432, 1.647, 20.233], [6.447, 5.75, 20.226], [6.446, 9.828, 20.276], [8.36, 11.87, 20.864], [8.298, 3.711, 20.849], [8.349, 7.794, 20.878], [0.954, 1.663, 21.124], [0.868, 5.748, 21.161], [0.958, 9.841, 21.128], [4.801, 11.875, 21.589], [4.779, 3.697, 21.488], [4.837, 7.778, 21.534], [2.958, 1.695, 22.15], [2.936, 5.805, 22.011], [2.997, 9.818, 22.008], [6.813, 11.862, 22.522], [6.752, 3.688, 22.508], [6.803, 7.835, 22.579], [8.036, 1.656, 22.748], [7.927, 5.788, 22.799], [8.11, 9.837, 22.806], [1.389, 11.855, 23.265], [1.284, 3.831, 23.079], [1.298, 7.805, 23.349], [3.649, 11.795, 23.516], [3.534, 3.767, 23.367], [3.56, 7.82, 23.374], [5.399, 1.609, 23.57], [5.275, 5.622, 23.565], [5.512, 9.756, 23.564]]}, "structure_relaxed_in_r2scan": {"lattice_angstrom": [[8.672, 0.0, 0.0], [0.0, 12.264, 0.0], [3.391, 5.132, 41.734]], "species": ["P", "P", "P", "Ru", "Ru", "Ru", "Ru", "Ru", "Ru", "Ru", "Ru", "Ru", "P", "P", "P", "Ru", "Ru", "Ru", "Ru", "Ru", "Ru", "P", "P", "Ru", "P", "Ru", "P", "Ru", "Ru", "Ru", "Ru", "P", "P", "Ru", "Ga", "Ga", "Sb", "Ru", "Ga", "Sb", "Ga", "Ga", "Sb", "Sb", "Sb", "Ga", "Sb", "Ga", "Sb", "Ga", "Ga", "Sb", "Ga", "Sb", "Ga", "Sb", "Ga", "Sb", "Ga", "Sb", "Sb", "Sb", "Sb", "Sb", "Ga", "Ga", "Ga", "Ga", "Sb", "Sb", "Sb", "Sb", "Ga", "Ga", "Ga", "Ga", "Sb", "Sb", "Sb", "Sb", "Ga", "Ga", "Ga", "Ga", "Sb", "Sb", "Sb", "Sb", "Ga", "Ga", "Ga", "Ga", "Sb", "Sb", "Sb", "Sb", "Ga", "Ga", "Ga", "Ga", "Sb", "Sb", "Sb", "Sb", "Ga", "Ga", "Ga", "Ga", "Sb", "Ga", "Sb", "Sb", "Ga", "Ga", "Ga", "Sb", "Ga", "Sb", "Ga", "Ga", "Sb", "Sb", "Ga", "Sb", "Sb", "Sb", "Sb", "Ga", "Ga", "Ru", "Sb", "Ru", "Ga", "Ga", "P", "P", "Ru", "P", "Ru", "Ru", "Ru", "Ru", "Ru", "Ru", "P", "Ru", "P", "Ru", "P", "P", "Ru", "P", "P", "Ru", "Ru", "Ru", "Ru", "Ru", "Ru", "Ru", "Ru", "P", "P", "P", "Ru", "Ru", "Ru", "Ru", "Ru", "Ru", "P", "P", "P", "Ru", "Ru", "Ru", "Ru", "Ru", "Ru", "P", "P", "P", "Ru", "Ru", "Ru", "Ru", "Ru", "Ru", "P", "P", "P", "Ru", "Ru", "Ru", "Ru", "Ru", "Ru", "P", "P", "P", "Ru", "Ru", "Ru", "Ru", "Ru", "Ru", "P", "P", "P", "Ru", "Ru", "Ru", "Ru", "Ru", "Ru", "P", "P", "P", "Ru", "Ru", "Ru"], "cartesian_positions_angstrom": [[6.089, 8.813, -17.306], [5.779, 0.658, -17.058], [5.777, 4.639, -16.95], [8.051, 4.673, -17.042], [3.867, 6.706, -17.032], [8.031, 0.701, -16.904], [3.763, 10.87, -17.008], [3.801, 2.678, -16.94], [8.217, 8.545, -16.706], [1.354, 6.619, -16.253], [1.113, 2.623, -16.326], [1.042, 10.818, -16.301], [2.566, 8.811, -15.95], [2.483, 0.482, -15.912], [2.383, 4.582, -15.805], [6.57, 10.814, -15.992], [6.455, 6.66, -15.757], [6.369, 2.615, -15.727], [4.765, 8.824, -15.502], [4.585, 0.587, -15.157], [4.547, 4.687, -15.007], [8.43, 6.974, -14.619], [8.28, 2.492, -14.549], [1.036, 8.854, -14.359], [4.775, 6.941, -14.316], [0.353, 4.69, -14.34], [8.414, 10.735, -14.31], [0.864, 0.628, -14.362], [2.75, 2.702, -14.232], [6.978, 8.859, -14.116], [3.176, 10.614, -14.054], [5.391, 10.688, -13.985], [4.973, 2.559, -13.899], [6.923, 0.202, -13.851], [6.46, 4.879, -13.368], [2.473, 4.852, -12.936], [2.698, 8.365, -12.38], [4.382, 6.234, -12.317], [8.56, 5.721, -12.023], [2.085, 1.597, -11.947], [8.429, 12.422, -11.905], [3.741, 11.82, -11.945], [6.644, 7.669, -11.793], [5.855, 1.449, -11.727], [4.318, 4.811, -9.998], [2.159, 9.155, -9.859], [0.022, 10.802, -9.809], [2.264, 3.124, -9.673], [8.7, 4.529, -9.676], [6.551, 9.237, -9.685], [6.412, 3.166, -9.693], [4.326, 10.667, -9.648], [4.304, 6.1, -7.646], [2.145, 7.674, -7.635], [0.0, 12.281, -7.596], [2.187, 1.524, -7.576], [8.658, 6.148, -7.572], [6.495, 1.546, -7.58], [4.347, 12.275, -7.558], [6.483, 7.654, -7.568], [0.0, 10.731, -5.42], [0.0, 4.599, -5.42], [4.336, 10.731, -5.42], [4.336, 4.599, -5.42], [2.168, 3.066, -5.42], [2.168, 9.198, -5.42], [6.504, 3.066, -5.42], [6.504, 9.198, -5.42], [2.168, 1.533, -3.252], [2.168, 7.665, -3.252], [6.504, 1.533, -3.252], [6.504, 7.665, -3.252], [4.336, 6.132, -3.252], [4.336, 0.0, -3.252], [0.0, 6.132, -3.252], [0.0, 0.0, -3.252], [4.336, 4.599, -1.084], [4.336, 10.731, -1.084], [0.0, 4.599, -1.084], [0.0, 10.731, -1.084], [6.504, 9.198, -1.084], [6.504, 3.066, -1.084], [2.168, 9.198, -1.084], [2.168, 3.066, -1.084], [6.504, 7.665, 1.084], [6.504, 1.533, 1.084], [2.168, 7.665, 1.084], [2.168, 1.533, 1.084], [0.0, 0.0, 1.084], [0.0, 6.132, 1.084], [4.336, 0.0, 1.084], [4.336, 6.132, 1.084], [0.0, 10.731, 3.252], [0.0, 4.599, 3.252], [4.336, 10.731, 3.252], [4.336, 4.599, 3.252], [2.168, 3.066, 3.252], [2.168, 9.198, 3.252], [6.504, 3.066, 3.252], [6.504, 9.198, 3.252], [2.168, 1.533, 5.42], [2.168, 7.665, 5.42], [6.504, 1.533, 5.42], [6.504, 7.665, 5.42], [4.336, 6.132, 5.42], [4.336, 0.0, 5.42], [0.0, 6.132, 5.42], [0.0, 0.0, 5.42], [4.35, 4.485, 7.487], [6.483, 9.334, 7.515], [0.087, 4.482, 7.529], [0.034, 10.748, 7.581], [6.538, 3.03, 7.611], [2.222, 9.236, 7.612], [2.211, 2.919, 7.662], [4.319, 10.866, 7.68], [4.419, 6.132, 9.492], [6.641, 7.54, 9.444], [8.6, 0.123, 9.635], [0.186, 6.118, 9.552], [2.313, 7.712, 9.823], [6.452, 1.649, 9.902], [4.207, 0.068, 9.985], [2.058, 1.721, 10.07], [4.328, 10.227, 11.823], [3.455, 5.242, 11.805], [8.05, 10.999, 11.924], [7.243, 8.076, 11.89], [7.945, 2.414, 12.098], [1.579, 3.392, 12.18], [8.548, 5.429, 12.182], [3.054, 7.882, 12.461], [1.299, 9.61, 12.973], [1.469, 1.29, 13.379], [5.377, 3.523, 13.448], [5.138, 7.614, 13.397], [6.331, 9.575, 13.557], [4.579, 12.292, 14.056], [6.319, 5.588, 13.631], [6.386, 1.527, 13.799], [8.392, 7.487, 14.02], [3.57, 10.208, 14.346], [8.454, 11.939, 14.342], [3.725, 2.143, 14.305], [2.088, 4.036, 14.347], [8.43, 3.621, 14.405], [1.944, 7.527, 14.463], [3.608, 5.935, 14.427], [1.841, 11.557, 15.009], [7.47, 9.63, 15.549], [1.05, 9.531, 15.575], [7.588, 5.642, 15.547], [7.697, 1.623, 15.624], [5.966, 7.566, 15.549], [5.958, 3.554, 15.664], [6.078, 11.586, 15.627], [1.168, 5.715, 15.841], [1.268, 1.638, 15.937], [3.266, 7.971, 16.333], [3.519, 12.181, 16.369], [3.232, 3.92, 16.361], [4.441, 9.94, 16.583], [4.488, 1.998, 16.601], [4.46, 5.926, 16.594], [8.383, 11.786, 17.106], [8.287, 3.65, 17.138], [8.223, 7.697, 17.039], [6.507, 1.553, 17.56], [6.462, 5.673, 17.541], [6.446, 9.788, 17.614], [1.76, 12.053, 17.997], [1.662, 3.799, 17.982], [1.617, 7.933, 17.882], [2.967, 1.796, 18.312], [2.928, 5.848, 18.292], [2.813, 10.027, 18.23], [4.851, 11.866, 18.883], [4.804, 3.742, 18.838], [4.829, 7.791, 18.877], [7.096, 11.824, 18.951], [7.021, 3.639, 18.96], [7.08, 7.801, 18.958], [0.356, 1.617, 18.963], [0.358, 5.775, 18.979], [0.18, 9.625, 18.981], [2.358, 12.127, 20.191], [2.176, 3.764, 20.185], [2.136, 7.846, 20.083], [4.102, 1.629, 20.292], [4.145, 5.774, 20.187], [4.105, 9.852, 20.093], [6.348, 1.665, 20.274], [6.381, 5.74, 20.227], [6.344, 9.833, 20.312], [8.329, 11.814, 20.86], [8.219, 3.73, 20.871], [8.224, 7.773, 20.924], [0.928, 1.655, 21.155], [0.841, 5.759, 21.2], [0.863, 9.824, 21.134], [4.74, 11.88, 21.64], [4.74, 3.743, 21.531], [4.753, 7.789, 21.557], [2.928, 1.761, 22.219], [2.898, 5.803, 22.054], [2.914, 9.816, 21.992], [6.775, 11.884, 22.515], [6.696, 3.696, 22.544], [6.694, 7.82, 22.604], [7.987, 1.686, 22.748], [7.886, 5.775, 22.81], [8.007, 9.826, 22.831], [1.325, 11.856, 23.262], [1.224, 3.851, 23.09], [1.246, 7.806, 23.272], [3.565, 11.824, 23.545], [3.473, 3.805, 23.406], [3.474, 7.824, 23.391], [5.359, 1.556, 23.649], [5.29, 5.722, 23.634], [5.386, 9.788, 23.646]]}}], "notes_on_the_results": {"notes": ["at electron barriers under 0.20 eV the Fermi level is inside r²SCAN's own conduction band, whose electrons may hold the barrier up", "the search could add or remove atoms at the chemical potentials given, as if from a reservoir, and the interface energy includes what that gained; had the two crystals been their only source, with pure elements left over, the same cells would give 0.91 J/m², or less if those elements reacted in turn", "the calculated gap is 0.2 to 0.4 eV narrower than the measured one"]}, "run_times": ["structure search with the learned potential PET-MAD, 3 runs (180 to 221 atoms): 853 to 1,225 s each on 16 vCPUs (AMD EPYC, Intel Xeon).", "r²SCAN relaxation in our DFT code (180 atoms): 886 s on 16 vCPUs (AMD EPYC).", "r²SCAN single point in our DFT code (180 atoms): 288 s on 60 vCPUs (AMD EPYC).", "r²SCAN relaxation in our DFT code, 2 runs (212 to 221 atoms): 870 to 1,200 s each on 60 vCPUs (AMD EPYC).", "r²SCAN single point in our DFT code, 2 runs (212 to 221 atoms): 167 to 220 s each on 60 vCPUs (AMD EPYC)."]}